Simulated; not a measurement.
{"formula": "CsNiBr3", "space_group": "P6_3/mmc", "property": "surface energy and band edges", "of": {"face": "(1 1 -2 0)", "termination": "Br, with CsNiBr at 1.77 Å beneath it as cut"}, "method": {"name": "r²SCAN+U+rVV10 (U = 2.4 eV on Ni) on a slab, with HSE06 for the band edges that are marked so", "program": "dft", "known_error": "Magnets with a gap are untested, and on ten faces of other crystals ionisation energies were on average 0.8 eV too low in r²SCAN and 0.4 eV off in HSE06, and up to 1.7 and 1.1 too low. No slab in those tests had a U."}, "notes": ["The slab was started in the crystal's magnetic order, and no other was tried at the face.", "The band edges are the crystal's own, and leave out the face's states in the gap.", "The moments are sizes, for each element's outermost atoms, however deep those lie. Each is within a sphere whose radius is about 0.4 of its atom's shortest bond, so a change in that bond at the face changes the value by that alone.", "The cut parts a slightly buckled plane of atoms, and a face that ends in the whole plane can have very different values.", "The cut breaks 19.9 Cs–Br (3.73 to 3.85 Å) bonds per nm², for the two new faces together.", "With a U, the d or f electrons at a face may have several states, and no other was sought.", "The slab is bare and stoichiometric. A learned potential (PET-OMat) chose its cut and starting positions, from which r²SCAN+U+rVV10 relaxed it, with its middle held. A reconstruction may have been missed.", "The remaining notes are on the crystal's structure and ground state.", "In our tests on five chlorides and bromides, the gap in r²SCAN with a U was up to 1.5 eV too narrow.", "r²SCAN+U+rVV10 can choose the wrong magnetic order, or give one to a crystal that really has none."], "values": {"surface_energy_J_per_m2": 0.28, "ionisation_energy_eV": 6.7, "electron_affinity_eV": 3.94, "ionisation_energy_hse06_eV": 7.13, "electron_affinity_hse06_eV": 3.45, "gap_at_face_eV": 2.31, "filled_surface_states_above_valence_top_eV": 0.45, "tensile_surface_stress_averaged_over_directions_N_per_m": -0.1, "outer_atoms_move_out_from_slab_middle_A": {"Br": -0.07}, "moment_within_spheres_of_topmost_atoms_μB": {"Ni": 1.63}, "their_moment_within_spheres_in_the_crystal_μB": {"Ni": 1.63}}, "structure": {"cell": {"a": 7.453, "c": 6.225}, "sites": [["Cs", "2c", "1/3", "2/3", 0.25], ["Ni", "2a", 0, 0, 0], ["Br", "6h", 0.842, 0.684, 0.25]], "relaxed_in": "r²SCAN+U+rVV10 (U = 2.4 eV on Ni)", "starting_structure": "a measured one from the Crystallography Open Database", "slab": {"atoms": 60, "thickness_A": 22.4, "surface_cell": {"a": 6.22, "b": 12.91, "gamma": 90.0}}}, "ground_state": {"method": "r²SCAN+U+rVV10", "program": "dft", "energy_above_hull_meV_per_atom": 0, "magnetic_order": "antiferromagnetic"}, "notes_on_the_results": {"notes": ["Another cut of this face gives 0.43 J/m²."]}, "run_times": {"this_property": ["The learned potential PET-OMat, first guess at the structure, which DFT may not use (20 atoms): 12 s on 4 vCPUs (AMD EPYC).", "The learned potential PET-OMat, screening and relaxations of candidate slabs, 4 runs: from 44 s (at most 96 atoms, 1 face) to 5.0 min (at most 96 atoms, 9 faces) on 16 vCPUs, summing to 11 min.", "r²SCAN+U+rVV10 relaxation in a fixed cell, 10 runs (spin-polarised, cell with vacuum): from 25 s (20 atoms, 9 k-points, 5 steps) to 6.9 min (100 atoms, 6 k-points, 5 steps) on 16 vCPUs, summing to 24 min.", "r²SCAN+U+rVV10 single point, 18 runs (spin-polarised): from 11 s (20 atoms, 24 k-points) to 5.5 min (100 atoms, 6 k-points, cell with vacuum) on 16 vCPUs, summing to 24 min.", "r²SCAN+U+rVV10 single point (20 atoms, 4 k-points, spin-polarised, cell with vacuum): 45 s on 4 vCPUs (AMD EPYC).", "r²SCAN+U+rVV10 single point with band energies, 6 runs (spin-polarised): from 9 s (20 atoms, 18 k-points, bands at 1 k-point) to 13 min (100 atoms, 6 k-points, bands at 14 k-points, cell with vacuum) on 16 vCPUs, summing to 32 min.", "HSE06 single point with band energies (20 atoms, 18 k-points, bands at 4 k-points, spin-polarised): 40 s on 32 vCPUs (AMD EPYC).", "HSE06 single point, 5 runs (spin-polarised, cell with vacuum): from 47 s (20 atoms, 4 k-points) to 14 min (60 atoms, 4 k-points) on 16 vCPUs, summing to 27 min.", "Together these used 32 vCPU-hours.", "These runs were for 5 cuts of its faces together."]}}